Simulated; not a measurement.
{"formula": "Na2TlAgCl6", "space_group": "R3", "property": "orbital make-up of the electronic states", "method": {"name": "r²SCAN+rVV10, with Löwdin's projections of the states", "program": "our DFT code", "known_error": "In our tests on 61 crystals, our DFT code and VASP agreed within 0.05 eV on a centre and 1 point on a share nine times in ten, but another choice of orbitals often changes a share by 10 to 60% of itself, and typically moves a centre by 0.1 eV, or by 0.3 for an early metal's d and 0.7 for a metal's p."}, "notes": ["Our DFT code projects the states on free atoms' orbitals, made orthogonal by Löwdin's method, and our own script averages over energy, so counts and shares are approximate.", "A shell's centre is the mean energy of the middle 80% of its filled states, over all its element's atoms, and its marks are the means around their 10% and 90% points. Its count includes its share of the bonds, so a formally empty shell has one too.", "Energies are from the valence-band top, and states are counted down to −12 eV, or −17 for Tl 6s, Tl 6p and Cl 3p. A shell may have gaps between its marks, so its centre is a mean and needn't be a level. Weight in a distant band can pull a mark far out, and the centre too.", "The shares of the highest filled and the lowest empty state are means over any states that are degenerate with them. Those within 0.3 eV can differ, since a flatter band nearby can outweigh that state.", "The rest of the states lies in shells that aren't named, such as most elements' outer s, or in no orbital, as between the atoms. Most metals' empty p shells aren't projected on, so their neighbours' counts and shares take in part of that weight.", "These states are calculated without spin–orbit coupling, which would split Tl 6p.", "The remaining notes are on the crystal's structure and ground state.", "r²SCAN+rVV10 puts Cu's and Ag's filled d levels too high, so such a compound's gap is typically 1 to 2 eV too narrow, and can close."], "structure": {"cell": {"a": 6.831, "c": 18.25}, "sites": [["Na", "3a", 0, 0, 0], ["Na", "3a", 0, 0, 0.4936], ["Tl", "3a", 0, 0, 0.6922], ["Ag", "3a", 0, 0, 0.1994], ["Cl", "9b", 0.0372, 0.6791, 0.268], ["Cl", "9b", 0.0394, 0.3399, 0.7678]], "relaxed_in": "r²SCAN+rVV10", "starting_structure": "a calculated one from the Alexandria database"}, "values": {"filled_shells": {"Tl 6s": {"electrons_per_atom": 1.1, "centre_eV": -6.45, "lower_mark_eV": -12.3, "upper_mark_eV": -4.1}, "Tl 6p": {"electrons_per_atom": 1.3, "centre_eV": null, "lower_mark_eV": null, "upper_mark_eV": -2.2}, "Ag 4d": {"electrons_per_atom": 9.9, "centre_eV": -1.71, "lower_mark_eV": -3.3, "upper_mark_eV": -0.3}, "Cl 3p": {"electrons_per_atom": 5.5, "centre_eV": -2.28, "lower_mark_eV": -3.9, "upper_mark_eV": -1.1}}, "shares_within_0.3_eV_of_the_valence_band_top_percent": {"Cl 3p": 48, "Ag 4d": 48, "Tl 6p": 1, "the rest": 2}, "shares_within_0.3_eV_of_the_conduction_band_bottom_percent": {"Cl 3p": 41, "Tl 6s": 38, "Ag 4d": 1, "the rest": 20}, "shares_of_the_highest_filled_state_percent": {"Cl 3p": 52, "Ag 4d": 46, "the rest": 2}, "shares_of_the_lowest_empty_state_percent": {"Tl 6s": 37, "Cl 3p": 36, "the rest": 27}}, "ground_state": {"method": "r²SCAN+rVV10", "program": "our DFT code", "energy_above_hull_meV_per_atom": 0, "magnetic_order": "none"}, "notes_on_the_results": {"notes": ["Part of Tl 6p lies far down, among the s bands, which pull its lower mark down to −14.6 eV, and can pull its centre too, which comes out at −7.51 eV, so neither is given as a value."]}, "run_times": {"this_property": ["Our DFT code, r²SCAN+rVV10 single point with density of states (10 atoms, 5×5×5 k-mesh, 10×10×10 k-mesh for the density of states): 35 s on 16 vCPUs (Intel Xeon)."]}}